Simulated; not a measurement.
{"material": "amorphous Al₆₅Hf₁₉La₁₆ oxide", "nominal_atomic_percent": {"Al": 25.05, "Hf": 7.32, "La": 6.17, "O": 61.46}, "how_its_cells_were_made": "The learned potential PET-MAD-S 1.6 cooled 6 melts of about 97 atoms (starting temperature 3200 to 4100 K) at 71 to 91 K/ps, with its pressure corrected to DFT's, to 45% of their starting temperature, and then to 300 K in a few ps. VASP, in r²SCAN+rVV10 without spin, then relaxed each glass's atoms and volume at 0 K. Springs kept the hot anions from pairing. So fast a quench leaves more disorder than a real glass has, and the composition may really crystallise or unmix.", "cell": "Number 2 of 6. One cell's values scatter about the glass's.", "atoms_in_the_cell": {"Al": 24, "Hf": 7, "La": 6, "O": 59}, "structure": {"method": "A learned potential's quench, last relaxed in r²SCAN+rVV10 by our DFT code.", "cubic_cell_side_angstrom": 10.299, "positions_angstrom": {"Al": [[0.91, 3.52, 8.18], [6.17, 4.19, 7.53], [3.44, 7.96, 9.13], [7.76, 2.92, 4.65], [7.21, 0.52, 9.82], [1.1, 0.42, 7.43], [2.98, 0.22, 3.74], [4.52, 9.02, 6.29], [2.4, 0.89, 10.15], [9.69, 10.08, 10.05], [0.03, 0.24, 2.33], [6.9, 7.55, 5.56], [6.17, 0.28, 3.42], [6.1, 5.15, 3.07], [8.69, 5.75, 3.8], [2.02, 8.59, 1.49], [7.35, 4.45, 10.29], [8.18, 2.05, 1.79], [6.72, 0.08, 6.52], [0.36, 2.95, 1.1], [4.75, 9.12, 0.96], [9.22, 9.73, 5.39], [4.16, 7.72, 3.84], [0.73, 7.86, 8.29]], "Hf": [[0.74, 3.1, 4.22], [3.08, 5.79, 6.35], [9.36, 6.04, 6.83], [4.64, 0.93, 8.49], [2.85, 5.24, 2.88], [8.58, 2.3, 7.56], [5.02, 2.67, 1.77]], "La": [[0.82, 7.84, 4.43], [3.73, 4.61, 9.44], [0.05, 5.99, 0.52], [8.11, 8.32, 1.95], [6.75, 7.38, 8.94], [4.17, 2.74, 5.52]], "O": [[7.15, 6.68, 3.88], [7.51, 3.57, 8.71], [7.99, 6.11, 0.37], [6.71, 0.98, 8.12], [2.94, 9.52, 0.21], [0.49, 9.58, 8.66], [4.82, 4.81, 6.35], [3.72, 8.73, 2.42], [2.3, 4.26, 7.45], [8.38, 0.6, 6.33], [10.06, 2.03, 2.72], [9.97, 5.46, 4.96], [4.82, 2.9, 8.04], [8.78, 7.98, 5.69], [1.12, 7.0, 6.76], [4.95, 0.55, 6.37], [1.64, 9.89, 2.79], [9.47, 9.62, 3.65], [6.13, 9.47, 2.08], [8.88, 1.2, 9.26], [3.87, 1.81, 0.19], [0.89, 1.24, 0.63], [6.68, 1.82, 0.77], [9.71, 4.29, 7.67], [5.9, 5.19, 9.09], [4.54, 1.08, 3.24], [9.52, 7.03, 8.59], [6.73, 9.67, 4.77], [0.61, 9.82, 5.99], [1.02, 4.14, 2.38], [5.52, 10.07, 9.91], [6.23, 4.31, 1.4], [3.76, 6.62, 7.99], [4.73, 7.61, 0.01], [1.91, 6.84, 1.99], [8.79, 0.42, 1.37], [9.61, 6.7, 2.68], [7.23, 1.75, 3.36], [0.37, 2.0, 7.48], [3.38, 9.25, 4.89], [2.39, 4.29, 4.7], [5.07, 7.53, 5.36], [3.75, 9.19, 7.88], [1.09, 3.8, 9.93], [2.51, 1.09, 8.38], [8.9, 3.47, 0.9], [0.21, 8.93, 1.02], [2.14, 1.66, 4.46], [8.06, 9.17, 9.9], [6.9, 3.04, 6.18], [3.54, 4.06, 1.43], [1.82, 7.3, 9.55], [9.39, 2.77, 5.26], [6.37, 8.71, 7.01], [2.8, 6.7, 4.49], [7.73, 4.31, 3.58], [7.34, 6.06, 6.74], [4.7, 6.26, 2.89], [5.05, 3.73, 3.59]]}}, "density": {"method": "The volume that VASP's r²SCAN+rVV10 gave after the learned potential's quench.", "known_error": "It was 4% from the measured density (root mean square) in 45 oxide glasses and dense films.", "g_per_cm3": 5.59}, "thermal_conductivity": {"method": "Calculated by the harmonic theory of Allen and Feldman, in r²SCAN+rVV10 without spin, by our plane-wave PAW DFT code. That relaxed the cell's atoms again at its volume, to 0.003 eV/Å, and found its force constants by perturbation theory, at 500 eV and Γ. They were interpolated to 4×4×4 wavevectors, with the long-ranged forces of the Born charges. A mode's diffusivity sums its couplings to the others by the heat flux, and we gave that sum's delta function a Gaussian's standard deviation of 1.4 meV, which is four spacings of the lower half of the modes. The modes have Bose–Einstein statistics, and the structure is frozen at every temperature. Anharmonicity, the long free paths of sound waves, any electrons' heat and a film's interfaces are left out.", "known_error": "It usually reads low, and it failed its check on films. For about 55 bulk oxide glasses at room temperature, it gave a median 0.8 of the measured value, and 0.65 to 1.1 for eight in ten. About a quarter of those were measured as diffusivities, which we multiplied by our own heat capacities. For 19 oxide and nitride films the median was 0.8 too, but that range was 0.5 to 1.6, and it predicted the changes between one laboratory's films no better than assuming none. In–Zn and In–Ga–Zn oxides read 0.45 to 0.75, and no oxide of Hf or Zr could be checked. Other temperatures are nearly unchecked, and the cold values can be much lower still, as Si₃N₄'s was at 100 K.", "at_300_k_w_per_m_k": 1.04, "along_x_y_and_z_at_300_k_w_per_m_k": [1.07, 0.978, 1.06], "by_temperature_w_per_m_k": {"100 K": 0.415, "150 K": 0.633, "200 K": 0.808, "250 K": 0.939, "300 K": 1.04, "400 K": 1.16, "500 K": 1.23, "600 K": 1.28}}, "dielectric_response": {"method": "Perturbation theory in r²SCAN+rVV10 by our DFT code, on a shifted 2×2×2 mesh, with the ions' part from the harmonic modes at Γ. One soft mode can dominate that part in a cell.", "known_error": "These weren't themselves checked against measurements. In 356 oxide cells both constants were a median 2% above those of a method in VASP, whose static constant erred by about 25% against measured oxides. That one was 1.6 to 1.8 times too high for five of nine films with much La or Zr, and only 0.4 to 0.6 of the four highest measured constants, those of Nb₂O₅, SrTa₂O₆, LaLuO₃ and a bismuth borate.", "electronic_dielectric_constant": 3.57, "static_dielectric_constant": 15.7, "mean_born_charges_e": {"Al": 2.91, "Hf": 4.66, "La": 4.07, "O": -2.15}}, "run_times": ["r²SCAN+rVV10 relaxation, perturbation theory with a field and Allen–Feldman sums in our DFT code (96 atoms): 408 s on 16 vCPUs (AMD EPYC)."]}